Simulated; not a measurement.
{"formula": "FeNi2Cu", "space_group": "R-3m", "property": "magnetic ground state among collinear orders", "method": {"name": "r²SCAN", "program": "dft", "known_error": "On metals of V to Ni other than oxides and halides in our tests, it told rightly whether a magnet has a net moment or is an antiferromagnet in 82 of 96, made strong magnets' net moments 14% too large on average, and gave moments to 13 of 22 that have no magnetic order. Its competing phases and elements may have used any of our builds. Put on one zero, their energies agreed within 0.13 meV per atom in nine of ten, but about one magnetic run in fifty ended in another state."}, "notes": ["The moments are spins alone, and a site's is that within a sphere whose radius is about 0.4 of its atom's shortest bond.", "r²SCAN puts the magnetic metals Cr, Fe and Co too low in energy beside many of their compounds, so one that has been made can seem unstable, most of all where that element is among its competing phases.", "Plain r²SCAN's moments in the antiferromagnetic metals that we tested were about right where the measured ones are large, but 1 to 2 μB too high where those are about 2 μB or less. Plain r²SCAN also gives moments, small or large, to many metals that have no magnetic order."], "caution": "Some of these results are doubtful; see the notes after them.", "structure": {"cell": {"a": 2.501, "c": 24.53}, "sites": [["Fe", "3a", 0, 0, 0], ["Ni", "6c", 0, 0, 0.251], ["Cu", "3b", 0, 0, 0.5]], "relaxed_in": "r²SCAN", "starting_structure": "a calculated one from the Alexandria database"}, "values": {"magnetic_order": "antiferromagnetic", "kind_of_order_is_decided_in_this_method": false, "net_moment_μB_per_formula_unit": 0.0, "site_moments_μB": {"Fe": [2.92, -2.92], "Ni": [0.73, -0.73]}, "list_of_orders": [{"order": "parallel spins", "energy_meV_per_magnetic_atom": 0}, {"order": "the ground state's order (spins opposed in none of the Fe–Fe pairs at 2.50 Å and all at 8.30 Å)", "energy_meV_per_magnetic_atom": 0.5}, {"order": "spins opposed in 1/3 of the Fe–Fe pairs at 2.50 Å and 1/6 at 8.30 Å", "energy_meV_per_magnetic_atom": 68}, {"order": "spins opposed in 1/3 of the Fe–Fe pairs at 2.50 Å and 5/6 at 8.30 Å", "energy_meV_per_magnetic_atom": 71}]}, "ground_state": {"method": "r²SCAN", "program": "dft", "energy_above_hull_meV_per_atom": 92}, "notes_on_the_results": {"notes": ["By their coarse meshes of k-points, the list's energies can be several meV off.", "The magnetic order is undecided, since the lowest states are too close to rank with confidence. One of them has a net moment of 4.2 μB per formula unit, and the values are for another. Spins are parallel out to 4.33 Å, and opposed in all of the Ni–Ni pairs at 4.38 Å and in none at 4.97 Å. The spins form (001) layers 2.0 to 4.1 Å apart, three up and three down.", "This is the lowest state found from nine collinear starts. The list's distances and energies, per Fe or Ni atom, are from rougher runs with fewer k-points, on the structure relaxed from parallel spins. With the full k-points, and relaxed only where that promised a gain, this state lies 0.6 meV per Fe or Ni atom below parallel spins. Relaxing this order promised next to no gain, so its structure is the one to which the parallel start relaxed. The list leaves out further states, from +127 up."]}}